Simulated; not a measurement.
{"formula": "YbPtSb", "space_group": "F-43m", "property": "surface energy and work function", "of": {"face": "(1 1 1)", "terminations": ["Sb, with Pt at 0.94 Å beneath it as cut", "Yb, with Pt at 0.95 Å beneath it as cut"]}, "method": {"name": "r²SCAN on a slab", "program": "dft", "known_error": "In our r²SCAN tests on four faces of Fe and Ni, work functions were 0.25 to 1.0 eV too low, and Fe's mean surface energy matched measurement; other magnets' are untested."}, "notes": ["Its f electrons can settle in other orbitals than the crystal's, which isn't checked directly. In our tests that moved a metal's surface energy by about 0.1 J/m², and made an oxide's far too high.", "The surface stress is rough: in our test on one face of a metal, it went from 0.8 to 1.9 N/m with the mesh and the thickness.", "The moments are sizes, for each element's outermost atoms, however deep those lie. Each is within a sphere whose radius is about 0.4 of its atom's shortest bond, so a change in that bond at the face changes the value by that alone.", "The cut breaks 16.0 Yb–Sb (3.29 Å), 5.3 Pt–Sb (2.84 Å) and 5.3 Yb–Pt (2.84 Å) bonds per nm², for the two new faces together.", "The slab's two sides differ, so its energy and stress are their means, and any pair of numbers is in the order of the terminations.", "The slab is bare and stoichiometric. A learned potential (PET-OMat) chose its cut and starting positions, from which r²SCAN relaxed it, with its middle held. A reconstruction may have been missed, and no other thickness was tried.", "The values leave out spin–orbit coupling.", "The remaining notes are on the crystal's structure and ground state.", "r²SCAN binds trivalent Yb too weakly, by about 0.6 eV for each Yb atom beyond its usual error, and divalent YbCl₂ by 0.4, in our tests against measurement. It also puts Yb's filled 4f levels too high, which narrows the gap of a compound of divalent Yb or closes it.", "r²SCAN can give a metal moments that are too large, or that the real one lacks, and can choose the wrong order."], "caution": "Some of these results are doubtful; see the notes after them.", "values": {"mean_surface_energy_J_per_m2": 1.2, "work_function_eV": [4.96, 2.31], "mean_tensile_surface_stress_averaged_over_directions_N_per_m": 0.2, "outer_atoms_move_out_from_slab_middle_A": [{"Sb": -0.23}, {"Yb": -0.01}], "moment_within_spheres_of_topmost_atoms_μB": [{"Yb": 0.4}, {"Yb": 0.18}], "their_moment_within_spheres_in_the_crystal_μB": [{"Yb": 0.51}, {"Yb": 0.51}]}, "structure": {"cell": {"a": 6.568}, "sites": [["Yb", "4a", 0, 0, 0], ["Pt", "4c", 0.25, 0.25, 0.25], ["Sb", "4b", 0.5, 0.5, 0.5]], "relaxed_in": "r²SCAN", "starting_structure": "a calculated one from the Materials Project", "slab": {"atoms": 12, "thickness_A": 15.1, "surface_cell": {"a": 4.65, "b": 4.65, "gamma": 120.0}}}, "ground_state": {"method": "r²SCAN", "program": "dft", "energy_above_hull_meV_per_atom": 5, "magnetic_order": "antiferromagnetic", "kind_of_order_is_decided_in_this_method": false}, "notes_on_the_results": {"notes": ["Those differ slightly, which adds to the error of any difference between the runs, and can by itself fail a check.", "The slab was started in the crystal's magnetic order, and no other was tried, but the spins of some Yb atoms near a face turned over.", "The remaining notes are on the crystal's structure and ground state.", "The crystal lies 5 meV per atom above another structure of this formula, one built by analogy with a form of CaPtSb, in space group Pnma.", "The magnetic order is undecided, since the states that were compared may fill their orbitals differently."]}, "run_times": {"this_property": ["The learned potential PET-OMat, first guess at the structure, which DFT may not use (6 atoms): 12 s on 4 vCPUs (Intel Xeon).", "The learned potential PET-OMat, screening and relaxations of candidate slabs, 3 runs (at most 96 atoms): from 25 s (1 face) to 1.7 min (8 faces) on 16 vCPUs (AMD EPYC), summing to 2.6 min.", "r²SCAN relaxation in a fixed cell, 2 runs (spin-polarised, cell with vacuum): 6.6 min (30 atoms, 25 k-points, 6 steps) and 10 min (48 atoms, 16 k-points, 5 steps) on 16 vCPUs (Intel Xeon).", "r²SCAN single point, 5 runs (spin-polarised): from 74 s (6 atoms, 1,372 k-points) to 16 min (48 atoms, 36 k-points, cell with vacuum) on 16 vCPUs (Intel Xeon), summing to 38 min.", "r²SCAN relaxation in a fixed cell, with its SCF unconverged, 2 runs (spin-polarised, cell with vacuum): 4.2 min (12 atoms, 64 k-points) and 34 min (24 atoms, 32 k-points) on 16 vCPUs (Intel Xeon).", "r²SCAN relaxation in a fixed cell (12 atoms, 64 k-points, spin-polarised, cell with vacuum, 5 steps): 18 min on 16 vCPUs (Intel Xeon).", "r²SCAN relaxation in a fixed cell (24 atoms, 32 k-points, spin-polarised, cell with vacuum, 6 steps): 2.6 h on 32 vCPUs (Intel Xeon).", "r²SCAN single point, 2 runs (spin-polarised): 17 min (12 atoms, 144 k-points, cell with vacuum) and 32 min (6 atoms, 1,296 k-points) on 16 vCPUs (Intel Xeon).", "r²SCAN single point (24 atoms, 72 k-points, spin-polarised, cell with vacuum): 2.4 h on 32 vCPUs (Intel Xeon).", "r²SCAN single point, with its SCF unconverged (24 atoms, 72 k-points, spin-polarised, cell with vacuum): 89 min on 16 vCPUs (Intel Xeon).", "Together these used 228 vCPU-hours.", "These runs were for 4 cuts of its faces together."]}}